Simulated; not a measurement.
{"formula": "Sr2Zn5Sn3", "space_group": "Ibam", "property": "plasma frequency and Fermi velocity", "method": {"name": "r²SCAN", "program": "The DFT code and BoltzTraP2 26.3.1", "known_error": "In our tests on 28 metals, its plasma frequencies missed the measured ones by 13% in the median and were mostly too high, most of all in the magnets Fe and FeSn, at 1.7 and 2.6 times the measured."}, "notes": ["BoltzTraP2 interpolated the bands from 1408 irreducible k-points. The sums over the Fermi surface are at 300 K, without spin–orbit coupling. The plasma frequency is Drude's, unscreened. All electrons are taken to have one mean free path λ, which isn't calculated. Correlations that make electrons heavier are left out."], "caution": "The crystal's structure or ground state is in some doubt; see the notes after the results.", "structure": {"cell": {"a": 11.403, "b": 12.685, "c": 6.357}, "sites": [["Sr", "8j", 0.2478, 0.1234, 0], ["Zn", "4a", 0, 0, 0.25], ["Zn", "8g", 0, 0.2564, 0.25], ["Zn", "8j", 0.1319, 0.3653, 0], ["Sn", "4b", 0.5, 0, 0.25], ["Sn", "8j", 0.1347, 0.8714, 0]], "relaxed_in": "r²SCAN", "starting_structure": "a calculated one from the Alexandria database"}, "values": {"plasma_frequency_eV": 3.6, "rms_fermi_velocity_1e5_m_per_s": 6.26, "resistivity_times_mean_free_path_1e-16_ohm_m2": 26.3, "lowest_plasma_frequency_eV": 2.77, "highest_plasma_frequency_eV": 3.97, "resistivity_times_mean_free_path_along_best_axis_1e-16_ohm_m2": 22.5, "resistivity_times_mean_free_path_along_worst_axis_1e-16_ohm_m2": 36.7}, "ground_state": {"method": "r²SCAN", "program": "dft", "energy_above_hull_meV_per_atom": 20, "magnetic_order": "none"}, "notes_on_the_results": {"notes": ["The plasma frequency is 3.97 eV along c, 3.93 along b and 2.77 along a, with a root mean square of 3.60. On their own k-mesh, these sums have 0.29 states per eV and atom at the Fermi level.", "The resistivity times λ is 22.5 × 10⁻¹⁶ Ω m² along c, 23.5 along b and 36.7 along a, with a harmonic mean of 26.3.", "The remaining notes are on the crystal's structure and ground state.", "Learned potentials relaxed some other structures of this formula and put them higher, and DFT didn't calculate them, so one may still be lower."]}, "run_times": {"this_property": ["r²SCAN single point with band energies, 9 runs (20 atoms, 96 k-points): from 16 s (bands at 37 k-points) to 2.2 min (bands at 1,408 k-points) on 16 vCPUs, summing to 8.3 min.", "BoltzTraP2, band interpolation and Boltzmann transport, 5 runs (20 atoms, 5 bands): from 5 s (37 irreducible k-points) to 13 s (1,408 irreducible k-points) on 4 vCPUs (AMD EPYC), summing to 38 s.", "Together these used 2.2 vCPU-hours."]}}